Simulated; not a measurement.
{"formula": "BaSrZn2O2Se2", "space_group": "P3m1", "property": "point defect", "of": {"defect": "Ba vacancy"}, "method": {"name": "r²SCAN supercell at one k-point, searched from several starting structures in PBEsol, corrected for its size, and set against HSE06's band edges", "program": "VASP 6.6.1, with our DFT code for the band edges and the permittivity, and pydefect 0.10.1 for the correction", "known_error": "This sort of defect wasn't checked systematically, but donors' levels deeper than 0.1 eV were 0.4 eV from measured ones on average, and anion vacancies' 0.6 eV, and localised holes were up to 0.8 eV too deep; formation energies were 0.5 eV off for Schottky and Frenkel pairs, nearly all in halides, and a like calculation of neutral oxygen vacancies was 0.8 eV off."}, "notes": ["Charges from +4 to −2 were calculated, in a supercell of 56 atoms whose images lie 10.8 Å apart. There, at one mean-value k-point, away from Γ, VASP relaxed 34 defect structures with PBEsol, and then, with r²SCAN, the best at each charge that the defect held. A relaxation stops, often at its first step in the second functional, once it is predicted to gain under 4 meV more in the first or 8 meV in the second, and that gain is counted. One that runs out of steps may have up to 50 meV left. The size correction (after Kumagai and Oba) uses a static permittivity of 9.0 to 11.9 by axis.", "At a charge of 0 or above, the vacancy's holes can bond the anions around it in many ways. So further starting structures brought those anions together, or moved one towards the empty site. The most promising new structures, if any, were also relaxed in r²SCAN, and count where it finds them clearly lower. A still lower one isn't ruled out.", "The remaining notes are on the crystal's structure and ground state.", "The gap in r²SCAN is typically 20 to 30% too narrow, by our tests."], "caution": "Some of these results are doubtful; see the notes after them.", "values": {"host_band_gap_eV": 3.14, "stable_charges": null, "transition_levels": [{"charges": "0/-1", "above_valence_band_eV": null, "below_conduction_band_eV": null}, {"charges": "-1/-2", "above_valence_band_eV": 1.12, "below_conduction_band_eV": 2.02, "kind": "hole localised at the defect"}], "formation_energy_with_fermi_level_at_valence_band_top_eV": {"+4": -1.34, "0": null, "-1": 4.05, "-2": 5.17}, "formation_energy_with_fermi_level_in_mid_gap_eV": 2.03, "growth_for_these_energies": {"favours_the_defect": "most", "chemical_potentials_from_elements_at_0_K_eV": {"Ba": -4.47}, "in_equilibrium_with": ["the phases into which the crystal would decompose, in its place", "solid BaSe from the Materials Project", "solid ZnO from the Materials Project", "solid BaSeO₃ from the Materials Project", "solid Ba₂ZnSe₃ from the Materials Project"]}, "opposite_growth": {"chemical_potentials_from_elements_at_0_K_eV": {"Ba": -2.79}, "in_equilibrium_with": ["the phases into which the crystal would decompose, in its place", "solid BaSe from the Materials Project", "solid ZnO from the Materials Project", "solid SrSe from the Materials Project", "solid Sr₄Zn₅₁ from the Materials Project", "solid SrZnO₂ from the Materials Project"], "adds_to_formation_energy_eV": 1.68}, "unpaired_electrons": {"-1": 1, "-2": 0}}, "structure": {"cell": {"a": 4.091, "c": 12.048}, "sites": [["Ba", "1a", 0, 0, 0], ["Sr", "1b", "1/3", "2/3", 0.4996], ["Zn", "1c", "2/3", "1/3", 0.2891], ["Zn", "1c", "2/3", "1/3", 0.7716], ["O", "1c", "2/3", "1/3", 0.4456], ["O", "1c", "2/3", "1/3", 0.9285], ["Se", "1a", 0, 0, 0.6974], ["Se", "1b", "1/3", "2/3", 0.2145]], "relaxed_in": "r²SCAN", "starting_structure": "a calculated one from the Open Quantum Materials Database"}, "ground_state": {"method": "r²SCAN", "program": "our DFT code", "energy_above_hull_meV_per_atom": 24, "magnetic_order": "none"}, "notes_on_the_results": {"notes": ["Aligned by the mean electrostatic potential, HSE06's valence-band top lies 0.39 eV below r²SCAN's, and its conduction-band bottom 0.18 eV above r²SCAN's, whose gap is 2.57 eV with the supercell's settings. Unless it is said below, a deep level stays put while those edges move, so its depth changes by that edge's shift.", "The level (0/−1) isn't given: a further hole may well be held like the one before it, but this method can't show how deeply. At the level (−1/−2) the hole is localised on a single O (one with 2 Ba and 1 Zn neighbours). Its energy is taken from the orbital that it empties, in the distorted cell with that orbital filled, since r²SCAN would spread it out, and moves with the valence-band top from r²SCAN to HSE06.", "At a charge of −2, its 3 nearest O (at first 2.51 Å away) move about 0.2 Å outwards. At a charge of +4, one Se atom nearby moves 3.7 Å, into the empty site, and then has 3 O at 1.73 Å. At a charge of −1 the defect has the localised hole. 78% of its orbital is on one O. The O's bond to Zn, of 1.84 Å, lengthens by 0.05 Å, and its 2 bonds to Ba, of 2.43 Å, lengthen by between 0.17 and 0.20 Å. The O moves 0.18 Å relative to those neighbours.", "At a charge of +2 it or the atoms near it can rearrange, but the best such structure that was found misses being stable by 0.01 eV where it comes nearest: one Se atom nearby moves 3.1 Å, into the empty site, and then has 2 O at 1.81 Å.", "These energies put the crystal 24 meV per atom above its competing phases of other formulas, which is within the functional's error, so it is taken as level with them, which narrows the chemical potentials' range or fixes them.", "The following capture's numbers are only for information, and aren't settled, since the energy of one of its two charges isn't. At a charge of +4 the defect can capture an electron from the conduction-band bottom, which frees 1.66 eV. The atoms then move, by 3.8 amu^½ Å in mass-weighted distance, and give 0.88 eV to phonons, so the emission peaks at 0.78 eV. Of that relaxation, 0.35 eV is the correction for the cell's size, mostly for the ions' polarisation beyond it. The motion and its forces are only those within the cell. By the forces that set off that motion, the phonons' mean energy is 28 meV, and so the Huang–Rhys factor is 32. That makes the band 0.37 eV wide at half its height in the cold, and 0.52 eV at 300 K. The two states' parabolas cross 0.17 eV up, which is the classical barrier to capture without light. Any error in HSE06's gap passes into these energies. This capture is at the level (+4/+3), 1.48 eV above the valence-band top and 1.66 eV below the conduction-band bottom. That isn't among the levels above, since the state at a charge of +3 misses being stable by 0.40 eV where it comes nearest. In that state, with one unpaired electron and 64% of the atoms' spin on one Se and one O, one Se atom nearby moves 3.9 Å, into the empty site, and then has 3 O at 1.87 to 1.95 Å.", "These further numbers aren't settled. By r²SCAN's own states, at +4, +3, +2, +1, 0, −1 and −2, without the trapped one, the metastable (0/−1) lies 0.44 eV above the valence-band top, and (+4/−2) lies 1.08 eV above the valence-band top. A carrier in a wide orbital is counted from its band edge there, and moves with it from r²SCAN to HSE06. The energy of so spread a hole depends on the cell. At its one k-point, the perfect crystal's highest filled level lies 0.12 eV below the valence-band top.", "Whether the perfect crystal traps a hole as deeply isn't known. Whether a charge more positive than 0 is stable isn't known, since that turns on an energy that this method can't give.", "These numbers aren't settled, and are only for information. The charges that came out stable are +4, −1 and −2. With the Fermi level at the valence-band top, the formation energy came out at 0.14 eV at a charge of +3, 0.83 eV at +2, 3.18 eV at +1 and 3.96 eV or less at 0. A bound isn't a run's energy, but that of the next charge with a weakly bound carrier added. Counted from the valence-band top, the runs put the level (+4/−1) at 1.08 eV.", "O₂ is taken as no richer than at 1000 K and 1 bar, and all else is at 0 K. With the Fermi level less than 0.55 eV below the conduction-band bottom its energy is below zero, so it would form until it had pushed the Fermi level back.", "The size correction reaches 1.5 eV, so the energy at a charge of +4 is less sure. At a charge of +4 it has in effect become Se on Ba's site beside a vacancy of Se. No barrier to that change was calculated, so a plain vacancy may persist, with other levels. Only the nearest neighbours are listed, so longer bonds may be left out. HSE06 often makes so wide a gap too narrow, by a few tenths of an eV or, in the widest, by over 2 eV, so levels may lie further from one edge or both than is given, and one just inside the true gap may be missed. The edges' error also passes into the formation energies of charged states, and of those with a shallow or localised carrier."]}, "run_times": {"this_property": ["Our DFT code, r²SCAN single point (8 atoms, 72 k-points): 9 s on 4 vCPUs (AMD EPYC).", "Our DFT code, HSE06 single point (8 atoms, 72 k-points): 26 s on 16 vCPUs (AMD EPYC).", "Our DFT code, r²SCAN single point with band energies (8 atoms, 144 k-points, bands at 4 k-points): 9 s on 4 vCPUs (AMD EPYC).", "Our DFT code, r²SCAN DFPT Γ-point phonons, permittivity and Born charges with their ground state (8 atoms, 144 k-points, further k-points of its own for the field's response): 45 s on 16 vCPUs (AMD EPYC).", "pydefect, finite-size charge corrections, 42 runs: 2 to 6 s each on 4 vCPUs, summing to 1.8 min.", "Its runs, timed or not, include those on the perfect crystal, and any on an element, but not those behind its hull of competing phases."]}}